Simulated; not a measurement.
{"property": "hyperfine couplings of a paramagnetic defect, as ESR and ENDOR would see them", "host": "crystalline InGaZnO₄, with Ga and Zn ordered in rows", "formula": "InGaZnO4", "defect": "Ga on a site of Zn next to Li on a site of Zn", "symbol": "Ga_Zn–Li_Zn", "charge": 1, "spin_S": "1/2", "method": "Every coupling is calculated by DFT, and not measured, in the plane-wave PAW program VASP 6.6.1 (a patched build), with the tensors as in Szász, Hornos, Marsman and Gali (Phys. Rev. B 88, 075202). Each is under its method's name: the screened hybrid HSE06; DD-PBE0, an unscreened hybrid with a share of 1/ε∞ = 0.247 of exact exchange (with ε∞ from r²SCAN in our DFT code); the meta-GGA r²SCAN; or the GGA PBEsol. With less exact exchange a trapped carrier tends to spread further. The cell has 168 sites, on r²SCAN's lattice from our DFT code, with the Γ point alone, a cutoff of 435 eV and the PAW files Ga_d_GW, In_d, Li_sv_GW, O and Zn_GW. The starting structure and the spin came from an earlier search over sites, shapes and spins, in r²SCAN and HSE06 in our DFT code. HSE06 relaxed it at that spin, aiming at forces under 0.05 eV/Å. Each method was then made self-consistent at that one structure and spin, from HSE06's orbitals. The contact term includes VASP's perturbative term for the core's polarisation at O, which VASP finds with a GGA's potential in every method. It leaves out the frozen core's polarisation at Ga, In and Zn. The calculation is scalar-relativistic, with no spin–orbit coupling, and so has no g shift and no orbital term. It has no vibrations either. Nuclear spins, moments and abundances are from EasySpin's table, after Stone (IAEA INDC(NDS)-0658 and 0650). For Zn the quadrupole moment is from Stone's later table (INDC(NDS)-0833).", "lab_check": "For nuclei other than transition-metal guests' own, the method passed its check against 73 measured couplings of 45 centres: HSE06's median error in a coupling's size was 7%, with 65 within 30%. DD-PBE0's was 7%, r²SCAN's 10% and PBEsol's 19%. HSE06's median error in 16 measured quadrupole couplings' sizes was 8%, and 58 of 71 centres had the point group of their source's model. Signs weren't checked, and many of the measured values were read from abstracts or from others' tables. Another 8 measured centres have no finished calculation.", "known_error": "In tests in HSE06 on a few centres, the largest coupling of the atom with the most spin changed by up to 7% in a cell twice as large (5 centres, in SiC, AlN, Si₃N₄ and HfO₂), by up to 3% with a higher cutoff and finer grids (9 centres), and by under 1% when relaxed further (10). In the first two of those tests, weaker couplings changed by up to 11% and 6%. All of those were at the Γ point. For five more centres in smaller cells of InGaZnO₄, In₂O₃ and ZnO, three of them at a mean-value point, the higher cutoff and finer grids changed none by over 4%. In narrower gaps the spin reaches further, and the errors are larger: for Se⁺ in Si, in PBEsol, 512 sites on a mesh changed the nearest Si's coupling by about 20%, and a weaker one by over a factor of two. Each PAW file was tested on a few small radicals or free ions, against all-electron X2C in PySCF in the same functional, with the coupling's operator by our own code. Each isotope below has VASP's error in a for the worst test with s-like spin, and for the worst with pure p or d spin, whose a comes from polarisation alone, where there was such a test. Those errors are percentages of the all-electron HSE06 value, and a positive one lies on the side away from zero. With p or d spin, much of r²SCAN's and PBEsol's difference from HSE06 in a is this error in the core's treatment, so b and the atoms' spins compare the functionals more fairly. The field gradients weren't tested in that way. Quadrupole couplings of B, Zn, Ga, Ge and In may be somewhat off. Searching 61 defects again, with three times the random moves, found a lower state at 7 of their 183 stable charges (4%).", "definitions": "Couplings are for H = S·A·I, with the state's whole spin S, and include the sign of the isotope's magnetic moment. The isotropic part a is the contact term. The axial part b is half of the dipolar principal value of largest size, so an axial tensor has a + 2b along its axis and a − b across it. At g = 2, 28.0 MHz splits a line by 1 mT. Vzz is the electric field gradient's principal value of largest size, and η is |Vxx − Vyy|/|Vzz|. In the methods other than HSE06, b and Vzz are from the principal values whose axes lie nearest to HSE06's. An atom's spin is the net spin, in electrons, of all the space that is nearer to it than to any other atom, so a vacancy's is shared among its neighbours. The parts by angular momentum are those within its PAW sphere, which misses much of a diffuse orbital and can take in some of a neighbour's. Places are in Å from the defect's middle. They and the axes are in the Cartesian frame of the primitive cell below. A small v is a vacancy.", "notes": ["The quadrupole coupling of Li may be somewhat too large. "], "structure_in_HSE06": {"in_words": "One Ga lies on a 5-fold site of Zn, with 5 O at 1.87 to 2.15 Å. One Li lies on a 5-fold site of Zn, with 5 O at 1.92 to 2.44 Å. Those two atoms are 3.22 Å apart.", "atoms_as_element_x_y_z_spin": ["Ga 0.78 0.51 -1.31 0.00", "Li -0.78 -0.51 1.31 0.00", "O 0.83 2.36 -1.12 0.00", "O 2.41 -0.39 -1.13 0.00", "O -0.89 -0.39 -1.12 0.01", "O -0.83 -0.42 3.23 0.04", "O -0.92 -2.37 0.80 0.00", "O 0.73 0.47 -3.26 0.00", "O -2.56 0.42 1.12 0.84", "O 0.88 0.55 0.83 0.00"]}, "spin_on_all_atoms_by_element": {"HSE06": {"Ga": -0.02, "In": 0.0, "Li": 0.0, "O": 1.02, "Zn": 0.0}, "DD-PBE0": {"Ga": -0.02, "In": 0.0, "Li": 0.0, "O": 1.02, "Zn": 0.0}, "r²SCAN": {"Ga": -0.02, "In": 0.0, "Li": -0.01, "O": 1.01, "Zn": 0.01}, "PBEsol": {"Ga": -0.01, "In": 0.0, "Li": 0.0, "O": 0.97, "Zn": 0.05}}, "isotopes": {"⁷Li": {"I": "3/2", "γ/2π_MHz/T": 16.548, "Q_barn": -0.04, "natural_abundance_percent": 92.41, "tests_on_radicals": {"with s-like spin": {"all_electron_a_in_HSE06_MHz": 385, "VASP's_error_percent": {"HSE06": -5, "r²SCAN": -7, "PBEsol": -4}}}}, "⁶⁹Ga": {"I": "3/2", "γ/2π_MHz/T": 10.248, "Q_barn": 0.171, "natural_abundance_percent": 60.108, "tests_on_radicals": {"with s-like spin": {"all_electron_a_in_HSE06_MHz": 1783, "VASP's_error_percent": {"HSE06": -1, "r²SCAN": -3, "PBEsol": 0}}, "with pure p spin": {"all_electron_a_in_HSE06_MHz": -310, "VASP's_error_percent": {"HSE06": 22, "r²SCAN": 31, "PBEsol": 5}}, "VASP's_error_in_b_in_HSE06_percent": -2}}, "¹⁷O": {"I": "5/2", "γ/2π_MHz/T": -5.774, "Q_barn": -0.0256, "natural_abundance_percent": 0.038, "tests_on_radicals": {"with s-like spin": {"all_electron_a_in_HSE06_MHz": -275, "VASP's_error_percent": {"HSE06": 3, "r²SCAN": 15, "PBEsol": 6}}, "with pure p spin": {"all_electron_a_in_HSE06_MHz": -58.8, "VASP's_error_percent": {"HSE06": 5, "r²SCAN": 69, "PBEsol": 19}}, "VASP's_error_in_b_in_HSE06_percent": 2}}, "¹¹⁵In": {"I": "9/2", "γ/2π_MHz/T": 9.386, "Q_barn": 0.77, "natural_abundance_percent": 95.71, "tests_on_radicals": {"with s-like spin": {"all_electron_a_in_HSE06_MHz": 3007, "VASP's_error_percent": {"HSE06": -3, "r²SCAN": 0, "PBEsol": 1}}, "with pure p spin": {"all_electron_a_in_HSE06_MHz": -489, "VASP's_error_percent": {"HSE06": -3, "r²SCAN": 2, "PBEsol": -2}}, "VASP's_error_in_b_in_HSE06_percent": 0}}, "⁶⁷Zn": {"I": "5/2", "γ/2π_MHz/T": 2.669, "Q_barn": 0.122, "natural_abundance_percent": 4.1, "tests_on_radicals": {"with s-like spin": {"all_electron_a_in_HSE06_MHz": 577, "VASP's_error_percent": {"HSE06": -2, "r²SCAN": -1, "PBEsol": 0}}, "VASP's_error_in_b_in_HSE06_percent": 3}}}, "about_the_shells": "No symmetry was imposed on the runs. The approximate point group has those of the crystal's operations that keep the nearby atoms within 0.07 Å (0.2 Å in a flexible network, if its bonds match), and the main spins and their couplings within 15%, in HSE06 or on a mesh if one was run. Spins and tensors are averaged over it, since the supercell and its k-point often have less symmetry than the defect. Where they split like nuclei by more than that, the group found is too low. A shell is the nuclei of one element that lie about as far from the defect's middle and whose principal values match within about 5% of the largest, by symmetry or by chance. Its values are their mean, and its place, neighbours and axis are those of one of them. Only the defect's own atoms, those with the most spin and the most strongly coupled are given, and none that lies nearly as close to the defect's image in the next cell. The values are for one frozen structure, whose spin can be gathered on fewer atoms than ESR finds. A real centre that hops or tunnels between like distortions shows their average, and one on another of the host's sites may differ.", "approximate_point_group": "C1", "shells": [{"nucleus": "⁷Li", "count": 1, "role": "the defect's own", "place_Å": "-0.78 -0.51 1.31", "from_the_nearest_atom_with_the_most_spin_Å": 2.01, "neighbours": "4 O at 1.92 to 2.03 Å", "spin_on_each_atom": {"HSE06": -0.004, "DD-PBE0": -0.004, "r²SCAN": -0.005, "PBEsol": -0.003}, "spin_in_its_sphere_in_HSE06": {"p": -0.001}, "isotropic_a_MHz": {"HSE06": -3.15, "DD-PBE0": -3.16, "PBEsol": -2.06}, "axial_b_MHz": {"HSE06": 2.62, "DD-PBE0": 2.63, "r²SCAN": 2.21, "PBEsol": 1.57}, "principal_values_in_HSE06_MHz": [-6.25, -5.29, 2.1], "axis_of_b_in_HSE06": "0.89 -0.46 0.06", "quadrupole_coupling_eQVzz/h_MHz": {"HSE06": -0.14, "DD-PBE0": -0.14, "r²SCAN": -0.12, "PBEsol": -0.08}}, {"nucleus": "⁶⁹Ga", "count": 1, "role": "the defect's own", "place_Å": "0.78 0.51 -1.31", "from_the_nearest_atom_with_the_most_spin_Å": 4.14, "neighbours": "5 O at 1.87 to 2.15 Å", "spin_on_each_atom": {"HSE06": 0.0, "DD-PBE0": 0.0, "r²SCAN": 0.0, "PBEsol": 0.0}, "isotropic_a_MHz": {"HSE06": -2.59, "DD-PBE0": -2.58, "r²SCAN": -3.52, "PBEsol": -3.04}, "axial_b_MHz": {"HSE06": 0.23, "DD-PBE0": 0.23, "r²SCAN": 0.21, "PBEsol": 0.2}, "principal_values_in_HSE06_MHz": [-2.87, -2.77, -2.14], "axis_of_b_in_HSE06": "0.83 0.13 -0.54", "quadrupole_coupling_eQVzz/h_MHz": {"HSE06": 9.29, "DD-PBE0": 9.3, "r²SCAN": 8.72, "PBEsol": 7.94}, "η_in_HSE06": 0.44}, {"nucleus": "¹⁷O", "count": 1, "role": "the one with the most spin in HSE06", "place_Å": "-2.56 0.42 1.12", "neighbours": "1 Ga at 1.92 Å, 1 Li at 2.01 Å and 1 Zn at 2.04 Å", "spin_on_each_atom": {"HSE06": 0.842, "DD-PBE0": 0.843, "r²SCAN": 0.732, "PBEsol": 0.528}, "spin_in_its_sphere_in_HSE06": {"s": 0.012, "p": 0.678}, "isotropic_a_MHz": {"HSE06": -50.0, "DD-PBE0": -49.5, "r²SCAN": -92.4, "PBEsol": -22.3}, "core's_part_of_a_in_HSE06_MHz": 108, "axial_b_MHz": {"HSE06": -127, "DD-PBE0": -127, "r²SCAN": -112, "PBEsol": -78.4}, "principal_values_in_HSE06_MHz": [-304, 77.6, 76.0], "axis_of_b_in_HSE06": "0.11 0.00 0.99", "quadrupole_coupling_eQVzz/h_MHz": {"HSE06": -13.8, "DD-PBE0": -13.8, "r²SCAN": -11.4, "PBEsol": -6.92}, "η_in_HSE06": 0.34}, {"nucleus": "⁶⁹Ga", "count": 1, "place_Å": "-4.24 -0.51 1.20", "from_the_nearest_atom_with_the_most_spin_Å": 1.92, "neighbours": "5 O at 1.87 to 2.12 Å", "spin_on_each_atom": {"HSE06": -0.011, "DD-PBE0": -0.011, "r²SCAN": -0.011, "PBEsol": -0.007}, "spin_in_its_sphere_in_HSE06": {"s": -0.005, "p": -0.01}, "isotropic_a_MHz": {"HSE06": -81.5, "DD-PBE0": -80.8, "r²SCAN": -78.7, "PBEsol": -67.7}, "axial_b_MHz": {"HSE06": -1.21, "DD-PBE0": -1.2, "r²SCAN": -1.46, "PBEsol": -0.95}, "principal_values_in_HSE06_MHz": [-83.9, -81.1, -79.5], "axis_of_b_in_HSE06": "0.75 0.49 -0.45", "quadrupole_coupling_eQVzz/h_MHz": {"HSE06": 13.4, "DD-PBE0": 13.4, "r²SCAN": 10.4, "PBEsol": 6.64}, "η_in_HSE06": 0.95}, {"nucleus": "⁶⁹Ga", "count": 1, "place_Å": "-2.50 0.50 -1.53", "from_the_nearest_atom_with_the_most_spin_Å": 2.65, "neighbours": "4 O at 1.83 to 1.88 Å", "spin_on_each_atom": {"HSE06": -0.004, "DD-PBE0": -0.004, "r²SCAN": -0.005, "PBEsol": -0.002}, "spin_in_its_sphere_in_HSE06": {"s": -0.002, "p": -0.004, "d": 0.001}, "isotropic_a_MHz": {"HSE06": -37.0, "DD-PBE0": -36.8, "r²SCAN": -36.8, "PBEsol": -23.0}, "axial_b_MHz": {"HSE06": -0.5, "DD-PBE0": -0.5, "r²SCAN": -0.54, "PBEsol": -0.24}, "principal_values_in_HSE06_MHz": [-38.0, -36.8, -36.1], "axis_of_b_in_HSE06": "-0.54 -0.43 0.72", "quadrupole_coupling_eQVzz/h_MHz": {"HSE06": -8.84, "DD-PBE0": -8.86, "r²SCAN": -8.47, "PBEsol": -8.53}, "η_in_HSE06": 0.84}, {"nucleus": "¹⁷O", "count": 1, "place_Å": "-4.01 -0.38 -0.91", "from_the_nearest_atom_with_the_most_spin_Å": 2.62, "neighbours": "2 Ga at 1.85 to 2.12 Å and 2 Zn at 2.05 to 2.06 Å", "spin_on_each_atom": {"HSE06": 0.064, "DD-PBE0": 0.063, "r²SCAN": 0.08, "PBEsol": 0.08}, "spin_in_its_sphere_in_HSE06": {"s": 0.002, "p": 0.058}, "isotropic_a_MHz": {"HSE06": -7.99, "DD-PBE0": -7.88, "r²SCAN": -9.21, "PBEsol": -1.51}, "core's_part_of_a_in_HSE06_MHz": 9.83, "axial_b_MHz": {"HSE06": -11.8, "DD-PBE0": -11.7, "r²SCAN": -14.4, "PBEsol": -13.5}, "principal_values_in_HSE06_MHz": [-31.6, 3.93, 3.72], "axis_of_b_in_HSE06": "0.59 0.33 0.74", "quadrupole_coupling_eQVzz/h_MHz": {"HSE06": -3.09, "DD-PBE0": -3.09, "r²SCAN": -2.96, "PBEsol": -2.89}, "η_in_HSE06": 0.41}, {"nucleus": "¹¹⁵In", "count": 1, "place_Å": "-2.50 0.49 4.23", "from_the_nearest_atom_with_the_most_spin_Å": 3.11, "neighbours": "6 O at 2.15 to 2.26 Å", "spin_on_each_atom": {"HSE06": -0.003, "DD-PBE0": -0.003, "r²SCAN": -0.003, "PBEsol": -0.002}, "spin_in_its_sphere_in_HSE06": {"s": -0.001, "p": -0.002}, "isotropic_a_MHz": {"HSE06": -15.8, "DD-PBE0": -15.3, "r²SCAN": -16.1, "PBEsol": -19.6}, "axial_b_MHz": {"HSE06": -0.54, "DD-PBE0": -0.54, "r²SCAN": -0.47, "PBEsol": -0.33}, "principal_values_in_HSE06_MHz": [-16.9, -15.5, -15.1], "axis_of_b_in_HSE06": "0.00 0.22 0.98", "quadrupole_coupling_eQVzz/h_MHz": {"HSE06": 206, "DD-PBE0": 206, "r²SCAN": 197, "PBEsol": 200}, "η_in_HSE06": 0.54}, {"nucleus": "⁶⁷Zn", "count": 1, "place_Å": "-2.50 2.45 1.26", "from_the_nearest_atom_with_the_most_spin_Å": 2.04, "neighbours": "4 O at 1.96 to 2.04 Å", "spin_on_each_atom": {"HSE06": -0.002, "DD-PBE0": -0.002, "r²SCAN": 0.003, "PBEsol": 0.012}, "spin_in_its_sphere_in_HSE06": {"s": -0.003, "p": -0.005, "d": 0.007}, "isotropic_a_MHz": {"HSE06": -13.6, "DD-PBE0": -13.5, "r²SCAN": -14.7, "PBEsol": -13.9}, "axial_b_MHz": {"HSE06": -0.71, "DD-PBE0": -0.72, "r²SCAN": -1.18, "PBEsol": -1.56}, "principal_values_in_HSE06_MHz": [-15.0, -13.1, -12.7], "axis_of_b_in_HSE06": "0.99 0.06 -0.12", "quadrupole_coupling_eQVzz/h_MHz": {"HSE06": 11.4, "DD-PBE0": 11.4, "r²SCAN": 10.3, "PBEsol": 7.76}, "η_in_HSE06": 0.44}], "agreement_between_methods": {"about": "Each is against HSE06. The overlap is 1 − Σ|s − s′|/Σ(|s| + |s′|) over all atoms, and is 1 where their spins are the same. The counts and the mean are over the shells above that have a principal value of 5 MHz or more in HSE06, and the mean is of the changes' sizes, in the principal value whose axis lies nearest to that of HSE06's largest. DD-PBE0 has nearly HSE06's share of exact exchange in this host, so their agreement is little test.", "DD-PBE0": {"overlap_of_the_atoms'_spins": 1.0, "shells_with_the_same_sign_of_a": "7 of 7", "same_strongest_shell": true, "mean_change_in_the_largest_principal_value_percent": 1}, "r²SCAN": {"overlap_of_the_atoms'_spins": 0.89, "shells_with_the_same_sign_of_a": "6 of 6", "same_strongest_shell": true, "mean_change_in_the_largest_principal_value_percent": 7}, "PBEsol": {"overlap_of_the_atoms'_spins": 0.69, "shells_with_the_same_sign_of_a": "7 of 7", "same_strongest_shell": true, "mean_change_in_the_largest_principal_value_percent": 24}}, "host_crystal": {"space_group": "P2/m", "primitive_cell_Å": ["6.6346 0.0248 0.0275", "-1.6479 2.8543 0.0000", "1.6985 0.9806 8.6074"], "supercell_matrix": [[-2, -3, 1], [0, 3, -1], [-1, -3, -1]], "nearest_image_Å": 13.2}, "run_times": ["a rough start in PBEsol or PBEsol+U, an HSE06 relaxation, and the couplings in HSE06 and then in the three other methods, in VASP (168 atoms): 11,958 s on 32 vCPUs (AMD EPYC)."]}